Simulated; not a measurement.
{"formula": "Fe3Pt", "space_group": "Immm", "property": "relaxed structure and formation energy", "method": {"name": "r²SCAN", "program": "dft", "known_error": "On magnetic metals in our tests, it missed measured formation enthalpies by 0.08 eV per atom and volumes by 2% on average. Its competing phases and elements may have used any of our builds. Put on one zero, their energies agreed within 0.13 meV per atom in nine of ten, but about one magnetic run in fifty ended in another state."}, "notes": ["A learned potential took the relaxation's first steps, and DFT finished it. No distortion of lower symmetry was looked for, except any that an order of spins or orbitals brings, so the crystal may be unstable against one.", "The values with spin–orbit coupling rest on a further run, with no atom moved and the spins started along c. All the others leave it out.", "The hull is built from a list of measured and predicted phases of these elements, in the same method. Most of those were relaxed by a learned potential and then loosely by DFT, which in a few left the potential's cell as it was.", "In our tests the cohesive energies of 22 transition metals missed by 0.4 eV per atom on average, and a compound carries its elements' errors in proportion.", "The states at the Fermi level are averaged over about 0.1 eV.", "A label such as Fe1 counts that element's sites, in the structure's order.", "The formation energy is relative to ferromagnetic bcc Fe and fcc Pt.", "r²SCAN puts the magnetic metals Cr, Fe and Co too low in energy beside many of their compounds, so one that has been made can seem unstable, most of all where that element is among its competing phases. In our tests, the formation energies of CoSb, Co₂P, Zr₂Co, HfCo₂, FeGe, FeSi and Cr₃Si lay about 0.1 to 0.2 eV per atom above measured ones, but those of Pt's alloys with Cr or Fe (CrPt₃, FePt, FePt₃ and Fe₃Pt) lay about as far below.", "r²SCAN can give a metal moments that are too large, or that the real one lacks, and can choose the wrong order."], "structure": {"cell": {"a": 2.898, "b": 4.236, "c": 8.413}, "sites": [["Fe", "2a", 0, 0, 0], ["Fe", "4j", 0.5, 0, 0.2412], ["Pt", "2c", 0.5, 0.5, 0]], "relaxed_in": "r²SCAN", "before_relaxation": {"source": "a calculated one from the Alexandria database", "space_group": "Immm", "cell": {"a": 3.112, "b": 4.112, "c": 8.165}, "sites": [["Fe", "2a", 0, 0, 0], ["Fe", "4j", 0.5, 0, 0.2412], ["Pt", "2c", 0.5, 0.5, 0]]}}, "values": {"formation_energy_eV_per_atom": -0.176, "energy_above_hull_meV_per_atom": 31, "cohesive_energy_eV_per_atom": 5.09, "band_gap_eV": 0.0, "states_at_fermi_level_per_eV_per_atom": 0.66, "unenhanced_sommerfeld_coefficient_mJ_per_K2_per_mol_of_atoms": 1.56, "density_g_per_cm3": 11.66, "volume_Å3_per_atom": 12.91, "magnetic_order": "ferromagnetic", "kind_of_order_is_decided_in_this_method": true, "net_moment_μB_per_formula_unit": 9.18, "formation_energy_with_spin_orbit_eV_per_atom": -0.173, "band_gap_with_spin_orbit_eV": 0.0, "states_at_fermi_level_with_spin_orbit_per_eV_per_atom": 0.61, "dimensions_of_bonding": 3, "is_polar": false, "nearest_neighbours_Å": {"Fe–Fe": 2.49, "Fe–Pt": 2.57}, "neighbours": {"Fe1": "6 Fe (4 at 2.49 and 2 at 2.90 Å) and 4 Pt at 2.57 Å", "Fe2": "8 Fe (2 at 2.49, 4 at 2.57 and 2 at 2.90 Å) and 4 Pt (2 at 2.62 and 2 at 2.93 Å)", "Pt": "12 Fe (4 at 2.57, 4 at 2.62 and 4 at 2.93 Å) and 2 Pt at 2.90 Å"}, "lowest_mixture_of_other_formulas": [{"formula": "Fe5Pt", "space_group": "Cmmm", "share_of_atoms": 0.75, "formation_energy_eV_per_atom": -0.16, "structure_is_from": "Alexandria"}, {"formula": "FePt", "space_group": "P4/mmm", "share_of_atoms": 0.25, "formation_energy_eV_per_atom": -0.341, "structure_is_from": "the Materials Project"}], "energy_above_that_mixture_meV_per_atom": 29}, "measured": ["Measured on Fe3Pt (Cu3Au type, Pm-3m): saturation moment per atom 2.24 μB (0 K, ordered state).", "Measured on Fe0.75Pt0.25 (Pm-3m): saturation moment per atom 2.15 μB.", "Measured on Fe3Pt (Cu3Au (L1_2) type, ordered, Pm-3m): saturation moment per atom 2.2 μB (extrapolated to 0 K, magnetization).", "Measured on Fe3Pt (Pm-3m): volume 12.97 Å³/atom (diffraction)."], "notes_on_the_results": {"notes": ["The crystal lies 31 meV per atom above another structure of this formula, one from Alexandria in space group Pm-3n. That structure has a formation energy of −0.207 eV per atom and 13.2 Å³ per atom, and is listed with 8 atoms in its primitive cell. On its own mesh of k-points, that structure's gap is zero in r²SCAN.", "Another structure of this formula, a measured one (COD 1523353) in space group Pm-3m, lies 21 meV per atom above the crystal."]}, "run_times": {"relaxation_and_ground_state": ["The learned potential PET-OMat, first guess at the structure, which DFT may not use (4 atoms): 7 s on 4 vCPUs (Intel Xeon).", "r²SCAN single point, 15 runs: from 4 s to 14 s (both of those: 4 atoms, 648 k-points, spin-polarised, light settings) on 4 vCPUs (AMD EPYC), summing to 2.5 min.", "r²SCAN single point, 8 runs (8 atoms, spin-polarised): from 8 s (400 k-points, light settings) to 16 s (980 k-points) on 16 vCPUs (AMD EPYC), summing to 90 s.", "r²SCAN relaxation, 6 runs (spin-polarised): from 7 s (4 atoms, 800 k-points, 6 steps) to 41 s (8 atoms, 432 k-points, 10 steps) on 16 vCPUs (AMD EPYC), summing to 2.3 min.", "r²SCAN single point, 2 runs (spin-polarised, light settings): 19 s (8 atoms, 324 k-points) and 35 s (4 atoms, 648 k-points) on 4 vCPUs (AMD EPYC).", "r²SCAN single point with band energies (4 atoms, 4,096 k-points, bands at 598 k-points, spin-polarised): 20 s on 16 vCPUs (AMD EPYC).", "r²SCAN single point with density of states (4 atoms, 3,087 k-points, spin-polarised): 13 s on 16 vCPUs (AMD EPYC).", "r²SCAN+SOC single point with density of states (4 atoms, 3,087 k-points): 27 s on 16 vCPUs (AMD EPYC).", "Together these used 91 vCPU-minutes."]}}